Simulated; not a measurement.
{"step": "Co(CH3CH(CH3)NCHCNCH(CH3)CH3)* → Co* + CH3CH(CH3)NCHCNCH(CH3)CH3*", "face": "CoSi₂(111)", "about": "Part of a network of reactions for the thermal atomic layer deposition of CoSi2 on itself. The slab was cut from the crystal at rev-vdW-DF2's lattice (a = 5.349 Å), and is 10.7 Å thick, with its lowest 50% of atoms held and Si outermost. In rev-vdW-DF2 it had the lowest surface energy of 18 endings of 9 low-index faces that aren't polar, each in its smallest cell, at chemical potentials midway between those of the film's equilibria with its two neighbouring solids. In rev-vdW-DF2's tests of this slab with Cl, CO and an adatom, a finer k-mesh than the energies' moved an energy of adsorption by up to 0.02 eV (1.6%), a wider cell (where the site was the same) by 0.01 eV (1.2%), and more held layers by 0.09 eV (7.5%), where the percentages are of those energies' mean size.", "method": "Plane-wave PAW DFT in our DFT code. rev-vdW-DF2 made the structures and vibrations, from starts that learned potentials proposed, and r²SCAN+rVV10, optB88-vdW and RPBE are single points on those structures. optB88-vdW is close kin to rev-vdW-DF2, so their agreement shows little, and RPBE has no dispersion, so it binds large fragments too weakly. A star marks what is adsorbed. Each fragment is alone in its cell on a clean face, where a film that grows is crowded and rough. Energies are electronic, with no zero-point energy unless they say so. The slab is Co48Si96, with its lowest 72 atoms held, in a cell of 1.49 nm² by 30 Å, with a dipole correction. Its k-mesh is 2×2 shifted for structures and 3×3 shifted for energies, which are extrapolated from a Gaussian smearing of 0.2 eV. Each energy had a search for lower electronic states. rev-vdW-DF2's also tested for a magnet, and the other methods have spin only where it found one. Reactants and products are each at their lowest found, and apart, from runs that aren't among those timed here.", "search": "The learned potential PET-MAD began 32 scans, and refined the lowest, which it also tried at 24 other places. Another learned potential climbed from 32 copies of the lowest tops.", "known_errors": ["Against 9 binding energies of H, O and small molecules on Ru, Rh and Ir, derived from measurements, the mean absolute error was 0.33 eV (29% of the mean size) in rev-vdW-DF2, 0.49 (43%) in r²SCAN+rVV10, 0.33 (29%) in optB88-vdW and 0.29 (25%) in RPBE. In rev-vdW-DF2, all of them were too strong. RPBE's error is mostly that of NH₃ and two alkanes, which it binds too weakly or not at all. In rev-vdW-DF2, 7 differences between them of over 0.2 eV (0.61 on average) were 25% off, and 100% had the right sign. So rev-vdW-DF2 missed our pass mark (0.2 eV and 25%, with differences under 50% off and 85% right in sign). Trends between faces are barely tested. No measured case had a halogen, a precursor or a large ligand, or was on Mo or a compound.", "In all 26 whole reactions that were checked against tabulated enthalpies (of metal halides, carbonyls and RuO₄), all four methods put the way from the gaseous precursor to the film too far uphill, by a mean 1.6 to 1.9 eV a molecule (47% to 57% of the mean size). Their spread doesn't show this error, and how it's shared among the steps is unknown.", "A random 162 steps were searched again on PET-MAD alone, about three times as hard and from another seed. In rev-vdW-DF2 its top was over 0.1 eV lower (about 14% of a typical barrier) in 24, and that much higher in 11. Only 10 of the lower ones were converged saddles that lead to the products, and those were at most 0.5 eV lower.", "As a test of the program alone, VASP made r²SCAN+rVV10 single points on the same structures for 1099 steps of smaller fragments without spin. Its barriers differed from our DFT code's by a mean 0.004 eV (0.6% of their mean size), and by at most 0.03."], "outcome": "Its barrier is unknown, which doesn't show that the step is slow. DFT converged no saddle on the lowest proposed path, and gave no sound estimate of its top.", "reaction_energy_eV": {"rev-vdW-DF2": 0.25, "r²SCAN+rVV10": 0.03, "optB88-vdW": 0.17, "RPBE": 0.13, "range": "0.22 eV, 152% of their mean size (0.22 eV without RPBE)", "signs": "too near zero to tell"}, "notes": ["Whatever has over nine atoms other than H is in a wider cell than the rest. Each energy is taken against its own cell's clean slab."], "run_times": ["a search for a fragment's poses with the learned potential PET-MAD (170 atoms): 1,998 s on 16 vCPUs (AMD EPYC).", "a search for a step's saddles with the learned potential PET-MAD (170 atoms): 2,872 s on 16 vCPUs (AMD EPYC).", "rev-vdW-DF2 search for a saddle and its ends in our DFT code, with the learned potential PET-MAD choosing the steps, 3 runs (170 atoms): 573 to 7,276 s each on 16 vCPUs (AMD EPYC, Intel Xeon).", "rev-vdW-DF2 relaxation of a slab in our DFT code (144 atoms): 66 s on 16 vCPUs (AMD EPYC).", "rev-vdW-DF2 single point on a slab in our DFT code, with a search for lower electronic states, 2 runs (144 atoms): 41 to 635 s each on 16 vCPUs (AMD EPYC).", "r²SCAN+rVV10 single point on a slab in our DFT code, with a search for lower electronic states (144 atoms): 256 s on 16 vCPUs (AMD EPYC).", "optB88-vdW single point on a slab in our DFT code, with a search for lower electronic states (144 atoms): 76 s on 16 vCPUs (AMD EPYC).", "RPBE single point on a slab in our DFT code, with a search for lower electronic states (144 atoms): 65 s on 16 vCPUs (AMD EPYC).", "searches for saddles and their ends with a learned potential, and not DFT (170 atoms): 43 s on one shared H100.", "rev-vdW-DF2 relaxation of a held top in our DFT code, with the learned potential PET-MAD choosing the steps (170 atoms): 133 s on 16 vCPUs (AMD EPYC)."]}